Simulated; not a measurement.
{"formula": "Sr2Pd3GaSi4", "space_group": "P-4m2", "property": "electric field gradients and quadrupole couplings", "method": {"name": "r²SCAN", "program": "our DFT code", "known_error": "In our tests on 74 crystals, 83 quadrupole couplings of various elements lay typically 10% from the measured ones, and within 25% four times in five, though small ones can be far off."}, "notes": ["The gradients are for atoms at rest. Vzz is the tensor's principal value of largest size. A coupling is the size of eQVzz/h, for the isotope's tabulated quadrupole moment Q (Stone, IAEA, INDC(NDS)-0833, 2021). A site's number counts its element's sites in the structure's order."], "caution": "Some of these results are doubtful; see the notes after them.", "values": {"sites": {"Sr": {"Vzz_1e21_V_per_m2": 2.98, "asymmetry": 0.67, "isotope": "87Sr", "quadrupole_coupling_size_MHz": 21.9, "highest_NQR_line_MHz": 3.52}, "Pd1": {"Vzz_1e21_V_per_m2": -2.59, "asymmetry": 0.0, "isotope": "105Pd", "quadrupole_coupling_size_MHz": 41.4, "highest_NQR_line_MHz": 12.4}, "Pd2": {"Vzz_1e21_V_per_m2": -2.54, "asymmetry": 0.18, "isotope": "105Pd", "quadrupole_coupling_size_MHz": 40.5, "highest_NQR_line_MHz": 12.1}, "Ga": {"Vzz_1e21_V_per_m2": -4.6, "asymmetry": 0.0, "Vzz_axis": "along c", "isotope": "69Ga", "quadrupole_coupling_size_MHz": 19.0, "highest_NQR_line_MHz": 9.5}, "Si1": {"Vzz_1e21_V_per_m2": -3.71, "asymmetry": 0.0}, "Si2": {"Vzz_1e21_V_per_m2": -3.1, "asymmetry": 0.0}, "Si3": {"Vzz_1e21_V_per_m2": -0.85, "asymmetry": 0.9}}}, "structure": {"cell": {"a": 4.238, "c": 10.369}, "sites": [["Sr", "2g", 0, 0.5, 0.2533], ["Pd", "1a", 0, 0, 0], ["Pd", "2g", 0, 0.5, 0.6208], ["Ga", "1b", 0.5, 0.5, 0], ["Si", "1c", 0.5, 0.5, 0.5], ["Si", "1d", 0, 0, 0.5], ["Si", "2g", 0, 0.5, 0.8622]], "relaxed_in": "r²SCAN", "starting_structure": "a calculated one from the Alexandria database"}, "ground_state": {"method": "r²SCAN", "program": "our DFT code", "energy_above_hull_meV_per_atom": 20, "magnetic_order": "none"}, "notes_on_the_results": {"notes": ["By Löwdin's projections, Ga's p orbital along the axis of Vzz holds 0.79 electrons, and the two across it 0.72 each on average. These counts move charge from anions to cations, so they compare only between sites with like neighbours, and to about 0.03 electron. In our tests an imbalance of under 0.2 electron followed the gradient poorly.", "The gradient at Pd1 and Pd2 is what is left of large parts that cancel. In our repeats of gradients over 0.3 × 10²¹ V/m² that passed our other checks, our DFT code's and VASP's sizes differed by over a quarter at 3 of 36 sites of Pd and 12 of 55 of Pt.", "At Sr, Pd1, Pd2, Si1, Si2 and Si3, a coarser mesh of k-points may change the gradient by up to a quarter, or by 0.04 × 10²¹ V/m² where it is small.", "Where the asymmetry is near 1, Vzz's sign and axis say little."]}, "run_times": {"this_property": ["Our DFT code, r²SCAN single point with electric field gradients (10 atoms, 2,250 k-points): 24 s on 16 vCPUs (AMD EPYC).", "Our DFT code, r²SCAN single point with electric field gradients (10 atoms, 968 k-points): 37 s on 4 vCPUs (AMD EPYC).", "Our DFT code, r²SCAN single point (10 atoms, 486 k-points): 38 s on 4 vCPUs (AMD EPYC).", "Together these used 11 vCPU-minutes."]}}